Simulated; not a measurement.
{"formula": "Sr3NiPtO6", "space_group": "R-3c", "property": "surface energy and band edges", "of": {"face": "(1 1 -2 0)", "termination": "2 Sr, with 2 O at 0.20 Å beneath it as cut"}, "method": {"name": "r²SCAN+U (U = 2.4 eV on Ni) on a slab", "program": "dft", "known_error": "Magnets with a gap are untested, and on ten faces of other crystals ionisation energies were on average 0.8 eV too low in r²SCAN and 0.4 eV off in HSE06, and up to 1.7 and 1.1 too low. No slab in those tests had a U."}, "notes": ["The slab was started in the crystal's magnetic order, and no other was tried at the face.", "The band edges are the crystal's own, and leave out the face's states in the gap.", "The moments are sizes, for each element's outermost atoms, however deep those lie. Each is within a sphere whose radius is about 0.4 of its atom's shortest bond, so a change in that bond at the face changes the value by that alone.", "The cut breaks 25.8 Sr–O (2.48 to 2.75 Å) bonds per nm², for the two new faces together.", "With a U, the d or f electrons at a face may have several states, and no other was sought.", "The slab is bare and stoichiometric. A learned potential (PET-OMat) chose its cut and starting positions, from which r²SCAN+U relaxed it, with its middle held. A reconstruction may have been missed.", "The remaining notes are on the crystal's structure and ground state.", "In our tests on oxides of divalent Mn or Ni, the gap in r²SCAN with a U was mostly too narrow, by up to 1.8 eV.", "With spin–orbit coupling a gap in r²SCAN+U is usually too narrow, so it needn't be nearer the real one than the gap without.", "r²SCAN+U can choose the wrong magnetic order, or give one to a crystal that really has none."], "caution": "Some of these results are doubtful; see the notes after them.", "values": {"surface_energy_J_per_m2": 1.07, "ionisation_energy_eV": 3.09, "electron_affinity_eV": 0.25, "gap_at_face_eV": 2.25, "filled_surface_states_above_valence_top_eV": 0.13, "empty_surface_states_below_conduction_bottom_eV": 0.46, "tensile_surface_stress_averaged_over_directions_N_per_m": 1.4, "outer_atoms_move_out_from_slab_middle_A": {"Sr": -0.18}, "moment_within_spheres_of_topmost_atoms_μB": {"Ni": 1.69}, "their_moment_within_spheres_in_the_crystal_μB": {"Ni": 1.7}}, "structure": {"cell": {"a": 9.589, "c": 11.201}, "sites": [["Sr", "18e", 0.3649, 0, 0.25], ["Ni", "6a", 0, 0, 0.25], ["Pt", "6b", 0, 0, 0], ["O", "36f", 0.0257, 0.1744, 0.3852]], "relaxed_in": "r²SCAN+U (U = 2.4 eV on Ni)", "starting_structure": "a calculated one from the Materials Project", "slab": {"atoms": 110, "thickness_A": 24.0, "surface_cell": {"a": 6.68, "b": 9.3, "gamma": 92.6}}}, "ground_state": {"method": "r²SCAN+U", "program": "dft", "energy_above_hull_meV_per_atom": 0, "magnetic_order": "ferromagnetic", "kind_of_order_is_decided_in_this_method": false}, "notes_on_the_results": {"notes": ["The lowest of the face's empty states lies only 0.71 eV under the vacuum level, and so may reach well outside the face.", "A calculation of the band edges in HSE06 failed.", "The values leave out spin–orbit coupling, which takes the crystal's gap from 2.84 to 2.72 eV, and can move both band edges.", "The remaining notes are on the crystal's structure and ground state.", "The magnetic order is undecided, since the lowest states are too close to rank with confidence.", "The gap depends on the order: in r²SCAN+U and on the same k-points, another state, with opposed spins and no net moment, has a gap that is 0.13 eV wider."]}, "run_times": {"this_property": ["The learned potential PET-OMat, first guess at the structure, which DFT may not use (22 atoms): 11 s on 4 vCPUs (AMD EPYC).", "The learned potential PET-OMat, screening and relaxations of candidate slabs, 4 runs: from 96 s (at most 96 atoms, 1 face) to 5.8 min (at most 96 atoms, 10 faces) on 16 vCPUs (AMD EPYC), summing to 12 min.", "r²SCAN+U relaxation in a fixed cell, 6 runs (spin-polarised, cell with vacuum): from 71 s (66 atoms, 6 k-points, 5 steps) to 12 min (110 atoms, 12 k-points, 8 steps) on 16 vCPUs (AMD EPYC), summing to 26 min.", "r²SCAN+U single point, 13 runs (spin-polarised): from 24 s (22 atoms, 120 k-points) to 6.5 min (110 atoms, 15 k-points, cell with vacuum) on 16 vCPUs (AMD EPYC), summing to 32 min.", "r²SCAN+U single point, 3 runs (22 atoms, spin-polarised): from 29 s (36 k-points) to 42 s (54 k-points) on 4 vCPUs (AMD EPYC), summing to 1.8 min.", "r²SCAN+U single point with band energies, 3 runs (spin-polarised, cell with vacuum): from 6.6 min (110 atoms, 9 k-points, bands at 17 k-points) to 9.5 min (110 atoms, 15 k-points, bands at 14 k-points) on 16 vCPUs (AMD EPYC), summing to 23 min.", "r²SCAN+U single point with band energies (22 atoms, 3×3×3 k-mesh, bands at 1 k-point, spin-polarised): 21 s on 4 vCPUs (AMD EPYC).", "HSE06 single point with band energies (22 atoms, 3×3×3 k-mesh, bands at 3 k-points, spin-polarised): 73 s on 16 vCPUs (AMD EPYC).", "HSE06 single point, unfinished (66 atoms, 4 k-points, spin-polarised, cell with vacuum): 5.0 h on 16 vCPUs (AMD EPYC).", "HSE06 single point (44 atoms, 9 k-points, spin-polarised, cell with vacuum): 53 min on 16 vCPUs (AMD EPYC).", "HSE06 single point (66 atoms, 6 k-points, spin-polarised, cell with vacuum): 77 min on 32 vCPUs (AMD EPYC).", "Together these used 161 vCPU-hours.", "These runs were for 3 cuts of its faces together."]}}